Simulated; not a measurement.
{"formula": "IrO3", "space_group": "R-3c", "property": "orbital make-up of the electronic states", "method": {"name": "r²SCAN, with Löwdin's projections of the states", "program": "our DFT code", "known_error": "In our tests on 61 crystals, our DFT code and VASP agreed within 0.05 eV on a centre and 1 point on a share nine times in ten, but another choice of orbitals often changes a share by 10 to 60% of itself, and typically moves a centre by 0.1 eV, or by 0.3 for an early metal's d and 0.7 for a metal's p."}, "notes": ["Our DFT code projects the states on free atoms' orbitals, made orthogonal by Löwdin's method, and our own script averages over energy, so counts and shares are approximate.", "A shell's centre is the mean energy of the middle 80% of its filled states, over all its element's atoms, and its marks are the means around their 10% and 90% points. Its count includes its share of the bonds, so a formally empty shell has one too.", "What a shell has below the lowest energy that is counted, as in the 2s bands of N, O and F, is left out, so its count can be short.", "Energies are from the Fermi level, and states are counted down to −12 eV. A shell may have gaps between its marks, so its centre is a mean and needn't be a level. Weight in a distant band can pull a mark far out, and the centre too.", "Densities of states are of both spins, and are converged to about 5%, except beside narrow peaks and in dips. Those at the Fermi level are averaged over about 0.1 eV, so beside a steep edge they take in its tail.", "The rest of the states lies in shells that aren't named, such as most elements' outer s, or in no orbital, as between the atoms. Most metals' empty p shells aren't projected on, so their neighbours' counts and shares take in part of that weight.", "These states are calculated without spin–orbit coupling, which would split Ir 5d."], "values": {"filled_shells": {"Ir 5d": {"electrons_per_atom": 6.2, "centre_eV": -4.94, "lower_mark_eV": -8.3, "upper_mark_eV": -0.5}, "O 2p": {"electrons_per_atom": 4.7, "centre_eV": -3.99, "lower_mark_eV": -7.7, "upper_mark_eV": -1.2}}, "states_at_the_fermi_level_per_eV_per_atom": 0.44, "mean_states_per_eV_per_atom_in_ranges_from_the_fermi_level": {"−1.5 to 0 eV": 0.48, "−0.3 to 0 eV": 0.5, "0 to 0.3 eV": 0.44, "0 to 1.5 eV": 0.5}, "shares_at_the_fermi_level_percent": {"O 2p": 52, "Ir 5d": 45, "the rest": 4}, "states_at_the_fermi_level_per_eV_per_atom_of_its_element": {"Ir 5d": 0.79, "O 2p": 0.31}}, "structure": {"cell": {"a": 4.809, "c": 12.752}, "sites": [["Ir", "6b", 0, 0, 0], ["O", "18e", 0.3435, 0, 0.25]], "relaxed_in": "r²SCAN", "starting_structure": "a calculated one from the Open Quantum Materials Database"}, "ground_state": {"method": "r²SCAN", "program": "our DFT code", "energy_above_hull_meV_per_atom": 110, "magnetic_order": "none"}, "notes_on_the_results": {"notes": ["Within 1.5 eV of the Fermi level the density of states, per eV and atom and averaged over about 0.1 eV, is highest (0.96) at +0.95 eV. It stays above half of that from +0.23 to +1.13 eV. Within 1.5 eV of the Fermi level it is lowest (0.000) at the upper end of that range."]}, "run_times": {"this_property": ["Our DFT code, r²SCAN single point with density of states (8 atoms, 9×9×9 k-mesh, 17×17×17 k-mesh for the density of states): 13 s on 16 vCPUs (Intel Xeon)."]}}